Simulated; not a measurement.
{"formula": "Sc2Se3", "space_group": "C2/m", "property": "point defect", "of": {"defect": "Dy on Sc's site", "site": ["Sc", "2d", 0, 0.5, 0.5]}, "method": {"name": "HSE06 supercell at one k-point, with the atoms held where r²SCAN left them after a search in PBEsol, and corrected for its size, with the 4f electrons of Dy held in the core, as many as Dy³⁺ has", "program": "VASP 6.6.1, with our DFT code for the band gap and the permittivities, and pydefect 0.10.1 for the correction", "known_error": "This sort of defect wasn't checked systematically, but donors' levels deeper than 0.1 eV were 0.3 eV from measured ones on average, and anion vacancies' 0.5 eV; any level at which the 4f shell of Dy gains or loses an electron is missing, and so is any charge that needs one."}, "notes": ["VASP then ran HSE06 on one of the defect's structures and on the perfect cell, with the atoms held. Those are the states that were stable in r²SCAN or might become so, and the hybrid hasn't tested any other charge. The valence-band top is the perfect cell's highest level, moved by r²SCAN's step from its k-point to the true top, and the gap of 1.4 eV is HSE06's by our DFT code.", "The 4f electrons of Dy are held in the core, so any band edge, level or trapping that they would bring is left out.", "An electron that might trap itself beside it wasn't sought. Only the nearest neighbours are listed, so longer bonds may be left out."], "caution": "Some of these results are doubtful; see the notes after them.", "structure": {"cell": {"a": 6.67, "b": 11.542, "c": 6.666, "beta": 109.55}, "sites": [["Sc", "2a", 0, 0, 0], ["Sc", "2d", 0, 0.5, 0.5], ["Sc", "4g", 0, 0.3339, 0], ["Se", "4i", 0.2565, 0, 0.7514], ["Se", "8j", 0.2487, 0.3362, 0.7553]], "relaxed_in": "r²SCAN", "starting_structure": "a calculated one from the Alexandria database"}, "values": {"host_band_gap_eV": 1.4, "stable_charges": [0], "transition_levels": []}, "ground_state": {"method": "r²SCAN", "program": "our DFT code", "energy_above_hull_meV_per_atom": 0, "magnetic_order": "none"}, "notes_on_the_results": {"notes": ["Charges from +2 to −2 were calculated, in a supercell of 50 atoms whose images lie 10.9 Å apart. There, at one mean-value k-point, away from Γ, VASP relaxed 17 defect structures with PBEsol, and then, with r²SCAN, the best at each charge that the defect held. A relaxation stops, often at its first step in the second functional, once it is predicted to gain under 4 meV more in the first or 8 meV in the second, and that gain is counted. One that runs out of steps may have up to 50 meV left. The size correction (after Kumagai and Oba) uses a static permittivity of 22 to 24 by axis. Of three sites it is on the one that is lowest at a charge of 0, by 0.18 and 0.19 eV in PBEsol. Its other charges were started only there, and on another site its levels may differ.", "The defect is neutral at every Fermi level, with no level found in the gap. No positive state was found to be stable in the gap. No negative state was found to be stable in the gap.", "Counting from the valence-band top, the study from r²SCAN's energies, in the same gap, has no level in the gap.", "At a charge of 0, it has 6 Se at 2.77 to 2.80 Å, where Sc had 6 Se at 2.70 Å.", "Another form of this crystal is 2 meV per atom lower, so this one may be unstable to a distortion that this supercell can't hold.", "The remaining notes are on the crystal's structure and ground state.", "At its size, the gap in r²SCAN is typically 20 to 40% too narrow, by our tests, and can be under half the real one."]}, "run_times": {"this_property": ["Our DFT code, r²SCAN single point (10 atoms, 36 k-points): 6 s on 4 vCPUs (AMD EPYC).", "Our DFT code, HSE06 single point (10 atoms, 4×4×4 k-mesh): 45 s on 16 vCPUs (AMD EPYC).", "Our DFT code, r²SCAN single point with band energies (10 atoms, 84 k-points, bands at 4 k-points): 13 s on 4 vCPUs (AMD EPYC).", "Our DFT code, r²SCAN DFPT Γ-point phonons, permittivity and Born charges with their ground state (10 atoms, 4×4×4 k-mesh, 6×6×6 k-mesh for the density and further k-points of its own for the field's response): 92 s on 16 vCPUs (AMD EPYC).", "pydefect, finite-size charge corrections, 12 runs: 2 to 3 s each on 4 vCPUs (AMD EPYC), summing to 31 s.", "Its runs, timed or not, include those on the perfect crystal, and the semilocal search for the defect's structures."]}}